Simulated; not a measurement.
{"formula": "Nb3Co3Ir2", "space_group": "Pmmm", "property": "relaxed structure and formation energy", "method": {"name": "r²SCAN", "program": "dft", "known_error": "On magnetic metals in our tests, it missed measured formation enthalpies by 0.08 eV per atom and volumes by 2% on average. Its competing phases and elements may have used any of our builds. Put on one zero, their energies agreed within 0.13 meV per atom in nine of ten, but about one magnetic run in fifty ended in another state."}, "notes": ["A learned potential took the relaxation's first steps, and DFT finished it. No distortion of lower symmetry was looked for, except any that an order of spins or orbitals brings, so the crystal may be unstable against one.", "The values with spin–orbit coupling rest on a further run, with no atom moved and the spins started along c. All the others leave it out.", "The hull is built from a list of measured and predicted phases of these elements, in the same method. Most of those were relaxed by a learned potential and then loosely by DFT, which in a few left the potential's cell as it was.", "In our tests the cohesive energies of 22 transition metals missed by 0.4 eV per atom on average, and a compound carries its elements' errors in proportion.", "The states at the Fermi level are averaged over about 0.1 eV.", "A label such as Nb1 counts that element's sites, in the structure's order.", "The formation energy is relative to bcc Nb, ferromagnetic fcc Co (lower in r²SCAN than its usual form) and fcc Ir.", "Our list of phases has no other structure of this formula, so none was compared.", "r²SCAN puts the magnetic metals Cr, Fe and Co too low in energy beside many of their compounds, so one that has been made can seem unstable, most of all where that element is among its competing phases. In our tests, the formation energies of CoSb, Co₂P, Zr₂Co, HfCo₂, FeGe, FeSi and Cr₃Si lay about 0.1 to 0.2 eV per atom above measured ones, but those of Pt's alloys with Cr or Fe (CrPt₃, FePt, FePt₃ and Fe₃Pt) lay about as far below.", "r²SCAN can give a metal moments that are too large, or that the real one lacks, and can choose the wrong order."], "caution": "Some of these results are doubtful; see the notes after them.", "structure": {"cell": {"a": 3.739, "b": 3.839, "c": 7.891}, "sites": [["Nb", "1a", 0, 0, 0], ["Nb", "2r", 0, 0.5, 0.2747], ["Co", "1c", 0, 0, 0.5], ["Co", "1f", 0.5, 0.5, 0], ["Co", "1h", 0.5, 0.5, 0.5], ["Ir", "2s", 0.5, 0, 0.267]], "relaxed_in": "r²SCAN", "before_relaxation": {"source": "a calculated one from the Alexandria database", "space_group": "Pmmm", "cell": {"a": 3.789, "b": 3.84, "c": 7.874}, "sites": [["Nb", "1a", 0, 0, 0], ["Nb", "2r", 0, 0.5, 0.2731], ["Co", "1c", 0, 0, 0.5], ["Co", "1f", 0.5, 0.5, 0], ["Co", "1h", 0.5, 0.5, 0.5], ["Ir", "2s", 0.5, 0, 0.2637]]}}, "values": {"formation_energy_eV_per_atom": -0.262, "energy_above_hull_meV_per_atom": 81, "cohesive_energy_eV_per_atom": 6.23, "band_gap_eV": 0.0, "states_at_fermi_level_per_eV_per_atom": 0.67, "unenhanced_sommerfeld_coefficient_mJ_per_K2_per_mol_of_atoms": 1.58, "density_g_per_cm3": 12.31, "volume_Å3_per_atom": 14.16, "magnetic_order": "antiferromagnetic", "kind_of_order_is_decided_in_this_method": true, "net_moment_μB_per_formula_unit": 0.0, "formation_energy_with_spin_orbit_eV_per_atom": -0.265, "band_gap_with_spin_orbit_eV": 0.0, "states_at_fermi_level_with_spin_orbit_per_eV_per_atom": 0.68, "dimensions_of_bonding": 3, "is_polar": false, "nearest_neighbours_Å": {"Nb–Co": 2.58, "Co–Ir": 2.62}, "neighbours": {"Nb1": "4 Co at 2.68 Å, 4 Ir at 2.82 Å and 4 Nb at 2.90 Å [cuboctahedron]", "Nb2": "6 Co (2 at 2.58, 2 at 2.62 and 2 at 2.86 Å), 4 Ir at 2.68 Å and 2 Nb at 2.90 Å [cuboctahedron]", "Co1": "4 Nb at 2.62 Å, 4 Ir at 2.62 Å and 4 Co at 2.68 Å [cuboctahedron]", "Co2": "8 Nb (4 at 2.68 and 4 at 2.86 Å) and 4 Ir at 2.85 Å [cuboctahedron]", "Co3": "4 Nb at 2.58 Å, 4 Ir at 2.66 Å and 4 Co at 2.68 Å [cuboctahedron]", "Ir": "6 Co (2 at 2.62, 2 at 2.66 and 2 at 2.85 Å) and 6 Nb (4 at 2.68 and 2 at 2.82 Å) [cuboctahedron]"}, "shortest_distances_of_other_pairs_Å": {"Ir–Ir": 3.68}, "lowest_mixture_of_other_formulas": [{"formula": "NbIr", "space_group": "Cmcm", "share_of_atoms": 0.375, "formation_energy_eV_per_atom": -0.59}, {"formula": "Co", "share_of_atoms": 0.375}, {"formula": "Nb3Ir", "space_group": "Pm-3n", "share_of_atoms": 0.25, "formation_energy_eV_per_atom": -0.487, "structure_is_from": "the Materials Project"}], "energy_above_that_mixture_meV_per_atom": 81}, "notes_on_the_results": {"notes": ["In its magnetic order, a distortion strains the crystal by up to 0.3%, which is averaged out in the structure that is given."]}, "run_times": {"relaxation_and_ground_state": ["The learned potential PET-OMat, first guess at the structure, which DFT may not use (8 atoms): 8 s on 4 vCPUs (AMD EPYC).", "r²SCAN single point, 9 runs (8 atoms): from 9 s (294 k-points, light settings) to 22 s (294 k-points, spin-polarised, light settings) on 4 vCPUs (AMD EPYC), summing to 2.3 min.", "r²SCAN single point, 14 runs (spin-polarised): from 15 s (8 atoms, 800 k-points) to 46 s (16 atoms, 400 k-points) on 16 vCPUs (AMD EPYC), summing to 6.1 min.", "r²SCAN relaxation, 5 runs (spin-polarised): from 18 s (8 atoms, 360 k-points, 6 steps) to 2.7 min (16 atoms, 400 k-points, 6 steps) on 16 vCPUs (AMD EPYC), summing to 5.7 min.", "r²SCAN single point with band energies (16 atoms, 400 k-points, bands at 260 k-points, spin-polarised): 85 s on 16 vCPUs (AMD EPYC).", "r²SCAN single point with density of states (16 atoms, 96 k-points, 768-point k-mesh for the density of states, spin-polarised): 49 s on 16 vCPUs (AMD EPYC).", "r²SCAN+SOC single point with density of states (16 atoms, 96 k-points, 768-point k-mesh for the density of states): 2.9 min on 16 vCPUs (AMD EPYC).", "Together these used 4.7 vCPU-hours."]}}